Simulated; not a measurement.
{"formula": "Mg2Pd3Ag", "space_group": "P4/mmm", "property": "orbital make-up of the electronic states", "method": {"name": "r²SCAN, with Löwdin's projections of the states", "program": "our DFT code", "known_error": "In our tests on 61 crystals, our DFT code and VASP agreed within 0.05 eV on a centre and 1 point on a share nine times in ten, but another choice of orbitals often changes a share by 10 to 60% of itself, and typically moves a centre by 0.1 eV, or by 0.3 for an early metal's d and 0.7 for a metal's p."}, "notes": ["Our DFT code projects the states on free atoms' orbitals, made orthogonal by Löwdin's method, and our own script averages over energy, so counts and shares are approximate.", "A shell's centre is the mean energy of the middle 80% of its filled states, over all its element's atoms, and its marks are the means around their 10% and 90% points. Its count includes its share of the bonds, so a formally empty shell has one too.", "Energies are from the Fermi level, and states are counted down to −12 eV. A shell may have gaps between its marks, so its centre is a mean and needn't be a level. Weight in a distant band can pull a mark far out, and the centre too.", "Densities of states are of both spins, and are converged to about 5%, except beside narrow peaks and in dips. Those at the Fermi level are averaged over about 0.1 eV, so beside a steep edge they take in its tail."], "caution": "Some of these results are doubtful; see the notes after them.", "structure": {"cell": {"a": 3.066, "c": 10.038}, "sites": [["Mg", "2g", 0, 0, 0.1665], ["Pd", "1c", 0.5, 0.5, 0], ["Pd", "2h", 0.5, 0.5, 0.3218], ["Ag", "1b", 0, 0, 0.5]], "relaxed_in": "r²SCAN", "starting_structure": "a calculated one from the Alexandria database"}, "values": {"filled_shells": {"Pd 4d": {"electrons_per_atom": 9.6, "centre_eV": -2.91, "lower_mark_eV": -4.6, "upper_mark_eV": -1.6}, "Ag 4d": {"electrons_per_atom": 9.9, "centre_eV": -4.36, "lower_mark_eV": -5.4, "upper_mark_eV": -2.3}}, "states_at_the_fermi_level_per_eV_per_atom": 0.24, "mean_states_per_eV_per_atom_in_ranges_from_the_fermi_level": {"−1.5 to 0 eV": 0.39, "−0.3 to 0 eV": 0.23, "0 to 0.3 eV": 0.27, "0 to 1.5 eV": 0.3}, "shares_at_the_fermi_level_percent": {"Pd 4d": 25, "Ag 4d": 3, "the rest": 71}, "states_at_the_fermi_level_per_eV_per_atom_of_its_element": {"Pd 4d": 0.12, "Ag 4d": 0.048}}, "ground_state": {"method": "r²SCAN", "program": "our DFT code", "energy_above_hull_meV_per_atom": 16, "magnetic_order": "none"}, "notes_on_the_results": {"notes": ["Within 1.5 eV of the Fermi level the density of states, per eV and atom and averaged over about 0.1 eV, is highest (1.45) at the lower end of that range. Within 1.5 eV of the Fermi level it is lowest (0.23) at −0.70 eV.", "The rest of the states lies in shells that aren't named, such as most elements' outer s, or in no orbital, as between the atoms. At the Fermi level it is so large that the named shells are a poor description. Most metals' empty p shells aren't projected on, so their neighbours' counts and shares take in part of that weight.", "The remaining notes are on the crystal's structure and ground state.", "Another structure of this formula, one from Alexandria in space group Cmmm, lies 15 meV per atom below the crystal."]}, "run_times": {"this_property": ["Our DFT code, r²SCAN single point with density of states (6 atoms, 576 k-points, 3,087-point k-mesh for the density of states): 65 s on 4 vCPUs (Intel Xeon)."]}}